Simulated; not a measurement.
{"formula": "MnSn5Se6", "space_group": "C2/m", "property": "surface energy and band edges", "of": {"face": "(1 0 -1)", "termination": "Se, with MnSn5Se4 at 0.11 Å beneath it as cut"}, "method": {"name": "r²SCAN+rVV10 on a slab", "program": "dft", "known_error": "Magnets with a gap are untested, and on ten faces of other crystals ionisation energies were on average 0.8 eV too low in r²SCAN and 0.4 eV off in HSE06, and up to 1.7 and 1.1 too low."}, "notes": ["The slab was started in the crystal's magnetic order, and no other was tried at the face.", "The moments are sizes, for each element's outermost atoms, however deep those lie. Each is within a sphere whose radius is about 0.4 of its atom's shortest bond, so a change in that bond at the face changes the value by that alone.", "The cut breaks 9.6 Sn–Se (2.97 to 3.07 Å) and 1.9 Mn–Se (2.85 Å) bonds per nm², for the two new faces together.", "The slab's atoms weren't shaken in DFT, so any distortion that orders the orbitals at the face may have been missed. In our tests with a U on six faces whose ions have a choice of orbitals, shaking lowered two surface energies, by 12 and 23%.", "The slab is bare and stoichiometric. A learned potential (PET-OMat) chose its cut and starting positions, from which r²SCAN+rVV10 relaxed it, with its middle held. A reconstruction may have been missed.", "The values leave out spin–orbit coupling.", "The remaining notes are on the crystal's structure and ground state.", "r²SCAN+rVV10 can choose the wrong magnetic order, or give one to a crystal that really has none."], "caution": "The crystal's structure or ground state is in some doubt; see the notes after the results.", "values": {"surface_energy_J_per_m2": 0.31, "ionisation_energy_eV": 4.12, "electron_affinity_eV": 3.84, "gap_at_face_eV": 0.28, "tensile_surface_stress_averaged_over_directions_N_per_m": 0.0, "outer_atoms_move_out_from_slab_middle_A": {"Se": -0.1}, "moment_within_spheres_of_topmost_atoms_μB": {"Mn": 4.34}, "their_moment_within_spheres_in_the_crystal_μB": {"Mn": 4.42}}, "structure": {"cell": {"a": 7.26, "b": 12.461, "c": 7.258, "beta": 109.3}, "sites": [["Mn", "2a", 0, 0, 0], ["Sn", "2d", 0, 0.5, 0.5], ["Sn", "4g", 0, 0.3294, 0], ["Sn", "4h", 0, 0.1628, 0.5], ["Se", "4i", 0.2331, 0, 0.7523], ["Se", "8j", 0.2316, 0.1549, 0.2314]], "relaxed_in": "r²SCAN+rVV10", "starting_structure": "a calculated one from the Alexandria database", "slab": {"atoms": 144, "thickness_A": 17.8, "surface_cell": {"a": 12.46, "b": 16.8, "gamma": 90.0}}}, "ground_state": {"method": "r²SCAN+rVV10", "program": "dft", "energy_above_hull_meV_per_atom": 61, "magnetic_order": "antiferromagnetic"}, "notes_on_the_results": {"notes": ["HSE06 wasn't run on this slab, and so gives no band edges, but it gives the crystal a gap of 0.40 eV.", "The remaining notes are on the crystal's structure and ground state.", "Calculated moments can open a gap as narrow as this crystal's in one that is really a metal, as r²SCAN's do in TaSe₂, though a real gap may also be wider."]}, "run_times": {"this_property": ["The learned potential PET-OMat, first guess at the structure, which DFT may not use (24 atoms): 12 s on 4 vCPUs (AMD EPYC).", "The learned potential PET-OMat, screening and relaxations of candidate slabs, 5 runs: from 90 s (at most 96 atoms, 1 face) to 8.6 min (at most 96 atoms, 14 faces) on 16 vCPUs (AMD EPYC), summing to 18 min.", "r²SCAN+rVV10 relaxation in a fixed cell, 4 runs (spin-polarised, cell with vacuum): from 4.8 min (96 atoms, 4 k-points, 4 steps) to 11 min (96 atoms, 8 k-points, 6 steps) on 16 vCPUs (Intel Xeon), summing to 28 min.", "r²SCAN+rVV10 relaxation in a fixed cell, 2 runs (144 atoms, 4 k-points, spin-polarised, cell with vacuum): 5.5 min (6 steps) and 5.5 min (7 steps) on 32 vCPUs (Intel Xeon).", "r²SCAN+rVV10 single point, 10 runs (spin-polarised): from 31 s (24 atoms, 72 k-points) to 10 min (96 atoms, 12 k-points, cell with vacuum) on 16 vCPUs, summing to 37 min.", "r²SCAN+rVV10 single point with band energies, 5 runs (spin-polarised): from 9 s (24 atoms, 12 k-points, bands at 1 k-point) to 24 min (96 atoms, 12 k-points, bands at 17 k-points, cell with vacuum) on 16 vCPUs (Intel Xeon), summing to 57 min.", "HSE06 single point with band energies, 2 runs (24 atoms, 12 k-points, bands at 6 k-points, spin-polarised): 61 to 92 s each on 32 vCPUs (Intel Xeon).", "PBEsol+U single point, 2 runs (24 atoms, 4 k-points, spin-polarised): 13 to 17 s each on 4 vCPUs (AMD EPYC).", "PBEsol+U search for the lowest filling of the orbitals (24 atoms, 4 k-points, spin-polarised, light settings): 19 s on 4 vCPUs (AMD EPYC).", "HSE06 single point with band energies (24 atoms, 12 k-points, bands at 5 k-points, spin-polarised): 74 s on 32 vCPUs (AMD EPYC).", "HSE06 single point (48 atoms, 6 k-points, spin-polarised, cell with vacuum): 8.4 min on 16 vCPUs (AMD EPYC).", "Together these used 48 vCPU-hours.", "These runs were for 3 cuts of its faces together."]}}